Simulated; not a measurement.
{"formula": "Sn3Se3S", "space_group": "Cmcm", "property": "band gap", "method": {"name": "HSE06, without phonons or spin–orbit coupling, but for the values that name the coupling", "program": "dft", "known_error": "In our tests HSE06 closed several narrow gaps, of up to 0.3 eV, and an optical one of 0.75 eV. A zero can also be false where the real crystal has a lower symmetry."}, "notes": ["The calculation keeps the crystal's symmetry, so it could miss a gap that needs orbitals or charges to order, or atoms to pair."], "values": {"band_gap_eV": 0.0, "band_gap_with_spin_orbit_eV": 0.0}, "structure": {"cell": {"a": 11.18, "b": 11.543, "c": 5.752}, "sites": [["Sn", "4c", 0, 0.1285, 0.25], ["Sn", "8g", 0.2335, 0.3762, 0.25], ["Se", "4c", 0, 0.8746, 0.25], ["Se", "8g", 0.245, 0.6264, 0.25], ["S", "4c", 0, 0.3511, 0.25]], "relaxed_in": "r²SCAN+rVV10", "starting_structure": "a calculated one from the Alexandria database"}, "ground_state": {"method": "r²SCAN+rVV10", "program": "dft", "energy_above_hull_meV_per_atom": 109, "band_gap_eV": 0.0, "band_gap_with_spin_orbit_eV": 0.0, "magnetic_order": "none"}, "notes_on_the_results": {"notes": ["When HSE06 is made self-consistent with spin–orbit coupling, there is still no gap.", "The remaining notes are on the crystal's structure and ground state.", "Another structure of this formula, one from Alexandria in space group P2_1/m, lies 75 meV per atom below the crystal."]}, "run_times": {"this_property": ["HSE06 single point with band energies (14 atoms, 54 k-points, bands at 8 k-points): 2.7 min on 16 vCPUs (Intel Xeon).", "r²SCAN+SOC single point with band energies (14 atoms, 64 k-points, with a search for the band edges over many further k-points): 69 s on 16 vCPUs (Intel Xeon).", "HSE06+SOC single point with band energies (14 atoms, 54 k-points, bands at 4 k-points): 16 min on 16 vCPUs (Intel Xeon).", "r²SCAN single point (14 atoms, 24 k-points): 14 s on 4 vCPUs (Intel Xeon).", "r²SCAN single point (14 atoms, 216 k-points): 12 s on 16 vCPUs (Intel Xeon).", "r²SCAN single point with band energies (14 atoms, 128 k-points, bands at 97 k-points): 24 s on 16 vCPUs (Intel Xeon).", "Together these used 5.4 vCPU-hours."]}}